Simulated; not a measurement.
{"formula": "Ba9Sr4Ca2", "space_group": "P-3m1", "property": "a calculation that gave no result", "of": {"calculation": "a search for hops corrected by DFT", "settings": {"ion": "Ba", "by": "vacancy", "directions": 1}}, "method": {"name": "a search for hops corrected by DFT, for the crystal as relaxed in r²SCAN", "program": "UPET 0.3.1, and the DFT code"}, "caution": "Some of these results are doubtful; see the notes after them.", "structure": {"cell": {"a": 6.995, "c": 21.528}, "sites": [["Ba", "1a", 0, 0, 0], ["Ba", "2c", 0, 0, 0.2033], ["Ba", "2c", 0, 0, 0.3974], ["Ba", "2d", "1/3", "2/3", 0.0712], ["Ba", "2d", "1/3", "2/3", 0.4636], ["Sr", "2d", "1/3", "2/3", 0.6725], ["Sr", "2d", "1/3", "2/3", 0.8657], ["Ca", "2d", "1/3", "2/3", 0.2687]], "relaxed_in": "r²SCAN", "starting_structure": "a calculated one from the Alexandria database"}, "ground_state": {"method": "r²SCAN", "program": "dft", "energy_above_hull_meV_per_atom": 17, "magnetic_order": "ferromagnetic", "kind_of_order_is_decided_in_this_method": false}, "notes_on_the_results": {"notes": ["Those differ slightly, which adds to the error of any difference between the runs, and can by itself fail a check.", "It was stopped before it finished.", "The remaining notes are on the crystal's structure and ground state.", "The magnetic order is undecided, since a rougher run with opposed spins, which are slight within the atomic spheres, ended near or below parallel spins and wasn't followed up. DFT often gives a metal weak moments that the real one lacks, so this one's may not be real.", "A distortion to a lower symmetry strains the crystal by up to 0.5% and shifts atoms by up to 0.02 Å, which is averaged out in the structure that is given."]}, "run_times": {"this_calculation": ["The learned potential PET-OMat, relaxations and nudged elastic bands for a vacancy's hops, then single points of the smaller cell in MACE-MPA-0 (59 atoms, at least 6 paths, minima and saddles relaxed again with 239 atoms): 2.9 min on 16 vCPUs (AMD EPYC).", "The learned potential PET-OMat, finite-difference Hessian to precondition DFT's steps, 5 runs (59 atoms): 27 to 31 s each on 4 vCPUs (AMD EPYC), summing to 2.4 min.", "r²SCAN single point, 9 runs (59 atoms, 18 k-points, spin-polarised): 23 to 52 min each on 16 vCPUs (AMD EPYC), summing to 4.8 h.", "r²SCAN single point, with its SCF unconverged, 4 runs (59 atoms, 18 k-points, spin-polarised): 95 min to 2.6 h each on 16 vCPUs, summing to 8.1 h.", "r²SCAN single point, 4 runs (59 atoms, 18 k-points, spin-polarised): 7.9 to 8.7 h each on 32 vCPUs (Intel Xeon), summing to 33 h.", "Together these used 1262 vCPU-hours."]}}